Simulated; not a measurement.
{"formula": "Sc4MgIr2Cu", "space_group": "R-3m", "property": "orbital make-up of the electronic states", "method": {"name": "r²SCAN, with Löwdin's projections of the states", "program": "our DFT code", "known_error": "In our tests on 61 crystals, our DFT code and VASP agreed within 0.05 eV on a centre and 1 point on a share nine times in ten, but another choice of orbitals often changes a share by 10 to 60% of itself, and typically moves a centre by 0.1 eV, or by 0.3 for an early metal's d and 0.7 for a metal's p."}, "notes": ["Our DFT code projects the states on free atoms' orbitals, made orthogonal by Löwdin's method, and our own script averages over energy, so counts and shares are approximate.", "A shell's centre is the mean energy of the middle 80% of its filled states, over all its element's atoms, and its marks are the means around their 10% and 90% points. Its count includes its share of the bonds, so a formally empty shell has one too.", "Energies are from the Fermi level, and states are counted down to −12 eV, or −17 for Sc 3d. A shell may have gaps between its marks, so its centre is a mean and needn't be a level. Weight in a distant band can pull a mark far out, and the centre too.", "Densities of states are of both spins, and are converged to about 5%, except beside narrow peaks and in dips. Those at the Fermi level are averaged over about 0.1 eV, so beside a steep edge they take in its tail.", "The rest of the states lies in shells that aren't named, such as most elements' outer s, or in no orbital, as between the atoms. Most metals' empty p shells aren't projected on, so their neighbours' counts and shares take in part of that weight.", "The d shell of Sc is wide enough to take in part of the neighbours' states, so its weight in the filled states and at the Fermi level can be too high.", "These states are calculated without spin–orbit coupling, which would split Ir 5d."], "values": {"filled_shells": {"Sc 3d": {"electrons_per_atom": 2.0, "centre_eV": -2.27, "lower_mark_eV": -4.2, "upper_mark_eV": -0.3}, "Ir 5d": {"electrons_per_atom": 8.1, "centre_eV": -2.93, "lower_mark_eV": -3.9, "upper_mark_eV": -2.1}, "Cu 3d": {"electrons_per_atom": 9.7, "centre_eV": -3.39, "lower_mark_eV": -4.0, "upper_mark_eV": -2.6}}, "states_at_the_fermi_level_per_eV_per_atom": 0.65, "mean_states_per_eV_per_atom_in_ranges_from_the_fermi_level": {"−1.5 to 0 eV": 0.44, "−0.3 to 0 eV": 0.57, "0 to 0.3 eV": 0.7, "0 to 1.5 eV": 0.71}, "shares_at_the_fermi_level_percent": {"Sc 3d": 48, "Ir 5d": 13, "Cu 3d": 3, "the rest": 36}, "states_at_the_fermi_level_per_eV_per_atom_of_its_element": {"Sc 3d": 0.62, "Ir 5d": 0.35, "Cu 3d": 0.18}}, "structure": {"cell": {"a": 4.63, "c": 22.753}, "sites": [["Sc", "6c", 0, 0, 0.129], ["Sc", "6c", 0, 0, 0.3797], ["Mg", "3a", 0, 0, 0], ["Ir", "6c", 0, 0, 0.2519], ["Cu", "3b", 0, 0, 0.5]], "relaxed_in": "r²SCAN", "starting_structure": "a calculated one from the Alexandria database"}, "ground_state": {"method": "r²SCAN", "program": "our DFT code", "energy_above_hull_meV_per_atom": 22, "magnetic_order": "none"}, "notes_on_the_results": {"notes": ["Within 1.5 eV of the Fermi level the density of states, per eV and atom and averaged over about 0.1 eV, is highest (1.40) at the upper end of that range. Within 1.5 eV of the Fermi level it is lowest (0.13) at −1.30 eV."]}, "run_times": {"this_property": ["Our DFT code, r²SCAN single point with density of states (8 atoms, 9×9×9 k-mesh, 17×17×17 k-mesh for the density of states): 25 s on 16 vCPUs (AMD EPYC)."]}}